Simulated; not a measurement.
{"property": "formation energy and charge levels of a defect in a 2D semiconductor or insulator", "host": "monolayer MoSe₂ (2H)", "formula": "MoSe2", "defect": "an adatom of Ti", "symbol": "Ti_ad", "series": ["Adatoms on monolayer MoSe₂, with what is put in changing", "Monolayers with Ti as an adatom, with the host changing"], "method": "Plane-wave PAW DFT in our DFT code, on a free-standing monolayer that repeats only in its plane, with no symmetry and no vibrations. r²SCAN+rVV10 made 118 rough relaxations in a cell of 48 sites at one k-point, from different sites, remade bonds, random moves and net spins, and from the lowest neutral shapes among 120 relaxations in the learned potential PET-MAD and in another. r²SCAN+rVV10 relaxed the lowest few at each charge in the main cell of 108 sites at Γ, and HSE06, which has no dispersion here, relaxed the lowest few of those, and each charge's shape at the next. r²SCAN+rVV10 also tried HSE06's lowest. rev-vdW-DF2 relaxed only r²SCAN+rVV10's lowest, or failing that HSE06's. Each of these three functionals has its own lattice, which is held. Forces were brought under 0.025 eV/Å. The charges from −2 to +2 were tried. The screened hybrid is a single point on HSE06's structure. It is r²SCAN with a share of exact exchange that follows the sheet's calculated screening, from 6% at short range to 100% at long range. Spin–orbit coupling is only in the values that name it, which are single points with any moment along the normal. Each listed charge's lowest state in the main cell was tested by our DFT code's search for lower electronic states. A charged cell is corrected to a lone defect by our own form of the dielectric-slab correction (after Komsa and others, Phys. Rev. X 4, 031044), with r²SCAN+rVV10's static polarisabilities and the far atoms' potentials.", "lab_check_and_known_error": "This kind missed its lab check for levels, sites and ionisation energies, and passed it for the type of doping. The levels were measured by tunnelling in Mo and W dichalcogenides on substrates, while these sheets are free, and are themselves uncertain by 0.1 to 0.35 eV. With spin–orbit shifts added, HSE06's one-electron levels missed 21 measured depths by 0.30 eV on average (14% of the gap, against a mark of 10%), mostly by being shallower, and ordered 87% of clearly different pairs rightly. Its charge transition levels missed 12 by 0.29 eV (15%), the screened hybrid's by 0.27 (14%), and both ordered only 55% rightly. HSE06 had the measured type of doping in 24 of 26 cases, and the site, shape or spin in 10 of 14, some of them measured on thicker crystals, and two hosts' ionisation energies missed by 3% on average. Before doubtful measurements were set aside those were 25 of 29, 10 of 15 and, for three hosts, 6%. No formation energy was checked against a measurement. In r²SCAN+rVV10, and mostly in Mo and W dichalcogenides, a cell about twice as large moved formation energies and levels by 0.02 eV on average (under 1% of the mean energy or gap), though a shallow carrier's can move by 0.2. In that functional VASP repeated 49 formation energies to 0.02 eV on average (0.7% of their mean size), and 99 levels to under 0.01 eV (0.3% of the gap). In 59 cases from across this kind, a search with three times the starts found an HSE06 state that was over 0.1 eV lower (4% of a typical gap) at 10 of 195 charges, by up to 0.85 eV, though at none in a Mo or W dichalcogenide.", "definitions": "A defect counts as named while its guests stay near their sites and no other atom leaves its own by most of a bond. Other defects of the same atoms, such as swaps, weren't searched in full. Charge transition levels are thermodynamic, between the lowest shapes and spins found at each charge, and include the weakly screened energy of charging a sheet in vacuum. Of the band gaps, only the screened hybrid's and G₀W₀'s have that energy too, so a level just beyond another method's edge (a negative depth) can be inside a free sheet's gap. The screened hybrid's depths can be a few tenths of an eV too large, as its gap is mostly wider than G₀W₀'s and lacks spin–orbit coupling. A substrate or a dielectric would narrow the gap, and make donors and acceptors shallower. A carrier spreads over the cell if its mean weight on the outer half of the atoms is over 60% of that on all. A charge that is only such a carrier isn't counted, and a method that doesn't hold a charge has no value for its levels. A defect that is positive at mid-gap acts as a donor, and one that is negative as an acceptor, while a neutral one may still be a deep trap. There two charges are given where a level lies within 0.1 eV, and a neutral defect's spread carrier counts as given up. The screening length is 2π times the in-plane polarisability. One-electron levels are Kohn–Sham eigenvalues above that method's valence band, aligned by the far atoms with no charge correction. They're among the ten bands on either side of the last filled one, less those that spread over the cell. Without spin or spin–orbit coupling each holds two electrons. HSE06's solid reservoirs have r²SCAN+rVV10's cells, which are scaled to its own minimum unless they hold layers, chains or molecules. In a limit that is rich in one of the host's elements, the monolayer sets the other's, and no further compound is considered. A method in which the monolayer is unstable against its elements has no such limits. Heights count from the bent sheet, and nearest atoms are in Å from the defect's middle, with z along the normal. Moments are Hirshfeld's. A small v is a vacancy.", "notes": ["In HSE06 and r²SCAN+rVV10 neutral Ti_ad is metastable, since the same atoms are lower as another defect, which is described at the end. No barrier between them was calculated, and no other neutral value is of that form.", "At the charge -2, HSE06 didn't hold a further electron at the defect."], "host_values": {"lattice_constants_Å": {"HSE06": [3.281], "r²SCAN+rVV10": [3.304], "rev-vdW-DF2": [3.304]}, "bonds_in_HSE06_Å": {"Mo–Se": [2.51]}, "band_gap_eV": {"HSE06": 1.98, "screened hybrid": 2.44, "r²SCAN+rVV10": 1.57, "rev-vdW-DF2": 1.49, "r²SCAN+rVV10 with spin–orbit coupling": 1.46, "G₀W₀ from r²SCAN, on HSE06's structure": 2.18}, "valence_band_from_the_vacuum_eV": {"HSE06": -5.72, "screened hybrid": -5.99, "r²SCAN+rVV10": -5.58, "rev-vdW-DF2": -5.53, "r²SCAN+rVV10 with spin–orbit coupling": -5.48}, "static_screening_length_in_r²SCAN+rVV10_Å": 49.5, "carriers_trapped_by_the_perfect_sheet": {"about": "In the same cells and methods, the sheet with no defect was searched for a pair of holes or of electrons that traps itself, from joined atoms and broken bonds, and in HSE06 for a single carrier, from a few distortions. A positive depth means that they are lower trapped than in the band, and a negative one that the state is metastable. No barrier to trapping was calculated, and none of this was checked against a measurement.", "states": [{"carriers": "an electron", "structure_in_HSE06": "No bond is made or broken. The largest moment is 0.53 μB, on Mo.", "transition": "(0/-1)", "below_the_conduction_band_eV": {"HSE06": -0.29, "screened hybrid": -0.07}}]}, "formation_energy_eV_per_formula_unit": {"HSE06": -2.31, "r²SCAN+rVV10": -2.05, "rev-vdW-DF2": -1.85}}, "formation_energy_when_neutral_eV": {"caution": "Some of these results are doubtful; see the notes after them.", "from hcp Ti": {"HSE06": 2.7, "r²SCAN+rVV10": 2.88, "rev-vdW-DF2": 3.17}, "notes_on_the_results": {"caution": ["At the charge 0 the same atoms were 0.8 eV lower as another defect, in HSE06, which isn't counted."]}}, "energy_released_as_the_free_neutral_atom_joins_the_sheet_eV": {"HSE06": 1.39, "r²SCAN+rVV10": 2.0, "rev-vdW-DF2": 2.23}, "charge_with_the_Fermi_level_at_mid_gap": {"HSE06": "+1", "screened hybrid": "+1", "r²SCAN+rVV10": "+1", "rev-vdW-DF2": "+1 or 0"}, "charges_stable_within_the_gap": {"HSE06": [2, 1, 0], "screened hybrid": [2, 1, 0, -1]}, "charge_transition_levels": [{"transition": "(+2/+1)", "from_the_vacuum_eV": {"HSE06": -5.41, "screened hybrid": -5.54, "r²SCAN+rVV10": -5.6, "rev-vdW-DF2": -5.73, "r²SCAN+rVV10 with spin–orbit coupling": -5.59}, "above_the_valence_band_eV": {"HSE06": 0.31, "screened hybrid": 0.44, "r²SCAN+rVV10": -0.02, "rev-vdW-DF2": -0.19, "r²SCAN+rVV10 with spin–orbit coupling": -0.11}, "below_the_conduction_band_eV": {"HSE06": 1.67, "screened hybrid": 1.99, "r²SCAN+rVV10": 1.59, "rev-vdW-DF2": 1.69, "r²SCAN+rVV10 with spin–orbit coupling": 1.58}}, {"transition": "(+1/0)", "caution": "Some of these results are doubtful; see the notes after them.", "from_the_vacuum_eV": {"HSE06": -4.47, "screened hybrid": -4.53, "r²SCAN+rVV10": -4.63, "rev-vdW-DF2": -4.78, "r²SCAN+rVV10 with spin–orbit coupling": -4.62}, "above_the_valence_band_eV": {"HSE06": 1.25, "screened hybrid": 1.46, "r²SCAN+rVV10": 0.95, "rev-vdW-DF2": 0.75, "r²SCAN+rVV10 with spin–orbit coupling": 0.86}, "below_the_conduction_band_eV": {"HSE06": 0.72, "screened hybrid": 0.98, "r²SCAN+rVV10": 0.62, "rev-vdW-DF2": 0.74, "r²SCAN+rVV10 with spin–orbit coupling": 0.61}, "notes_on_the_results": {"caution": ["At the charge 0 the same atoms were 0.8 eV lower as another defect, in HSE06, which isn't counted."]}}, {"transition": "(0/-1)", "caution": "Some of these results are doubtful; see the notes after them.", "from_the_vacuum_eV": {"HSE06": -3.58, "screened hybrid": -3.7, "r²SCAN+rVV10": -3.8, "rev-vdW-DF2": -3.96, "r²SCAN+rVV10 with spin–orbit coupling": -3.79}, "above_the_valence_band_eV": {"HSE06": 2.15, "screened hybrid": 2.29, "r²SCAN+rVV10": 1.78, "rev-vdW-DF2": 1.58, "r²SCAN+rVV10 with spin–orbit coupling": 1.69}, "below_the_conduction_band_eV": {"HSE06": -0.17, "screened hybrid": 0.15, "r²SCAN+rVV10": -0.21, "rev-vdW-DF2": -0.08, "r²SCAN+rVV10 with spin–orbit coupling": -0.22}, "notes_on_the_results": {"caution": ["In HSE06 the perfect sheet's own level for trapped electrons is deeper than this one or within 0.2 eV of it, so in this step the defect holds them little better, if at all. At the charge 0 the same atoms were 0.8 eV lower as another defect, in HSE06, which isn't counted."]}}], "agreement_of_the_methods": "HSE06, r²SCAN+rVV10 and rev-vdW-DF2 agree on the sign of the formation energy from the elements, and span 0.47 eV, or 15% of the largest. HSE06, screened hybrid, r²SCAN+rVV10 and rev-vdW-DF2 agree on its charge at mid-gap, though a level lies close to there. From the vacuum, the 4 functionals' (+2/+1) levels span 0.32 eV, or 16% of HSE06's gap. From the vacuum, the 4 functionals' (+1/0) levels span 0.31 eV, or 16% of HSE06's gap. From the vacuum, the 4 functionals' (0/-1) levels span 0.38 eV, or 19% of HSE06's gap.", "states": [{"charge": 2, "method": "HSE06", "net_spin_μB": 2, "structure": "One Ti lies 1.60 Å beyond the sheet's outer plane of atoms, in line with a site of Mo along the normal, with 3 Se at 2.54 Å and 1 Mo at 3.21 Å.", "largest_moments_μB": ["Ti 1.84"], "Bader_charges_e": ["Ti +1.36"], "one_electron_levels_in_the_gap_eV": {"HSE06": ["1.45: up, empty, 37% on Mo, 32% on Se, 31% on Ti", "1.61 (×2): up, empty, 42% on Ti, 33% on Mo, 26% on Se", "1.87: up, empty, 67% on Mo, 17% on Se, 16% on Ti", "1.95: up, empty, 71% on Ti, 21% on Mo, 8% on Se", "1.69: down, empty, 57% on Mo, 29% on Se, 13% on Ti", "1.86 (×2): down, empty, 47% on Mo, 35% on Se, 18% on Ti", "1.95 (×2): down, empty, 53% on Mo, 36% on Se, 11% on Ti"], "r²SCAN+rVV10 with spin–orbit coupling": ["0.82: empty", "0.93 (×2): empty", "1.20: empty", "1.24 (×2): empty", "1.33: empty", "1.39 (×2): empty", "1.42: empty"]}, "charge_correction_eV": 3.36, "nearest_atoms": ["Ti 0.00 0.00 3.30", "Se 0.00 1.97 1.70", "Se 1.70 -0.98 1.70", "Se -1.70 -0.98 1.70", "Mo 0.00 0.00 0.09"]}, {"charge": 1, "method": "HSE06", "net_spin_μB": 3, "structure": "One Ti lies 1.65 Å beyond the sheet's outer plane of atoms, in line with a site of Mo along the normal, with 3 Se at 2.56 (×2) and 2.58 Å and 1 Mo at 3.21 Å.", "largest_moments_μB": ["Ti 2.22", "Mo 0.09", "Mo 0.09", "Se 0.08", "Se 0.08", "Se 0.07", "Mo 0.06"], "Bader_charges_e": ["Ti +1.11"], "one_electron_levels_in_the_gap_eV": {"HSE06": ["1.13: up, filled, 39% on Ti, 32% on Mo, 29% on Se", "1.96 (×2): up, empty, 46% on Mo, 36% on Se, 19% on Ti", "1.89: down, empty, 77% on Mo, 20% on Se"], "r²SCAN+rVV10 with spin–orbit coupling": ["0.25 (×2): filled", "0.87: filled", "1.38 (×3): empty"]}, "charge_correction_eV": 0.92, "nearest_atoms": ["Ti 0.00 0.00 3.36", "Se -0.02 1.98 1.73", "Se 1.71 -1.01 1.73", "Se -1.74 -1.01 1.75", "Mo -0.02 -0.01 0.15"]}, {"charge": 0, "method": "HSE06", "net_spin_μB": 4, "structure": "One Ti lies 1.55 Å beyond the sheet's outer plane of atoms, in line with a site of Mo along the normal, with 3 Se at 2.50 (×2) and 2.54 Å and 1 Mo at 3.15 Å.", "largest_moments_μB": ["Ti 2.22", "Mo 0.76", "Mo 0.17", "Mo 0.12", "Mo 0.12", "Se 0.11", "Se 0.10"], "Bader_charges_e": ["Ti +1.07"], "one_electron_levels_in_the_gap_eV": {"HSE06": ["0.07: up, filled, 42% on Ti, 39% on Mo, 19% on Se", "0.15: up, filled, 56% on Ti, 27% on Mo, 17% on Se", "1.22: up, filled, 44% on Mo, 29% on Se, 26% on Ti", "1.35: up, filled, 49% on Mo, 30% on Se, 21% on Ti"], "r²SCAN+rVV10 with spin–orbit coupling": ["0.46: filled", "0.63: filled", "1.03: filled", "1.15: filled", "1.45: empty"]}, "nearest_atoms": ["Ti 0.00 0.00 3.27", "Se -1.78 -0.96 1.81", "Se 1.75 -0.91 1.74", "Se 0.03 2.02 1.73", "Mo -0.04 0.01 0.12"], "next_states_found": [{"higher_by_eV": {"HSE06": 0.09}, "net_spin_μB": 2, "structure": "One Ti lies 1.61 Å beyond the sheet's outer plane of atoms, in line with a site of Mo along the normal, with 3 Se at 2.54 (×2) and 2.58 Å and 1 Mo at 3.20 Å. Its moments are opposed (a broken-symmetry state), so this isn't a true gap between multiplets."}]}, {"charge": -1, "method": "HSE06", "net_spin_μB": 5, "structure": "One Ti lies 1.47 Å beyond the sheet's outer plane of atoms, in line with a site of Mo along the normal, with 3 Se at 2.45 Å and 1 Mo at 3.10 Å.", "largest_moments_μB": ["Ti 2.26", "Mo 1.22", "Se 0.14", "Se 0.14", "Se 0.14", "Mo 0.13", "Mo 0.12"], "Bader_charges_e": ["Ti +1.02"], "one_electron_levels_in_the_gap_eV": {"HSE06": ["0.61 (×2): up, filled, 67% on Ti, 18% on Mo, 15% on Se", "1.44 (×2): up, filled, 45% on Mo, 32% on Se, 23% on Ti", "1.47: up, filled, 52% on Mo, 30% on Se, 18% on Ti"], "r²SCAN+rVV10 with spin–orbit coupling": ["0.91 (×2): filled", "1.19 (×2): filled", "1.24: filled"]}, "charge_correction_eV": 0.63, "nearest_atoms": ["Ti 0.00 0.00 3.18", "Se 0.00 2.03 1.80", "Se -1.75 -1.01 1.79", "Se 1.75 -1.01 1.79", "Mo 0.00 0.00 0.08"], "next_states_found": [{"higher_by_eV": {"HSE06": 0.38}, "net_spin_μB": 1, "structure": "One Ti lies 1.04 Å beyond the sheet's outer plane of atoms, in a hollow, with 3 Se at 2.32 Å and 3 Mo at 3.22 Å."}]}], "lowest_neutral_shapes_of_the_search": [{"method": "r²SCAN+rVV10, roughly, in the small cell", "above_the_lowest_eV": 0.0, "net_spin_μB": 4, "structure": "One Ti lies 1.57 Å beyond the sheet's outer plane of atoms, in line with a site of Mo along the normal, with 3 Se at 2.48 and 2.52 (×2) Å and 1 Mo at 3.18 Å."}, {"method": "r²SCAN+rVV10, roughly, in the small cell", "above_the_lowest_eV": 0.33, "net_spin_μB": 2, "structure": "One Ti lies 1.07 Å beyond the sheet's outer plane of atoms, in a hollow, with 3 Se at 2.35 Å and 3 Mo at 3.24 and 3.28 (×2) Å."}, {"method": "r²SCAN+rVV10, roughly, in the small cell", "above_the_lowest_eV": 0.39, "net_spin_μB": 4, "structure": "One Ti lies 1.95 Å beyond the sheet's outer plane of atoms, in a hollow, with 3 Se at 2.62 and 2.75 (×2) Å."}], "the_same_neutral_atoms_as_another_defect": {"lower_by_eV": {"HSE06": 0.78, "r²SCAN+rVV10": 0.93}, "method": "HSE06", "net_spin_μB": 0, "structure": "One Se lies 1.48 Å outwards and 0.96 Å sideways from a site of Se, with 1 Ti at 2.26 Å and 1 Mo at 3.05 Å. From it, that site's other neighbours are 2 Mo at 4.14 Å. One Ti lies 0.28 Å outwards and 0.94 Å sideways from a site of Se, with 3 Se at 2.26 and 2.57 (×2) Å and 4 Mo at 2.61 (×2), 3.23 and 3.47 Å."}, "run_times": ["r²SCAN+rVV10 single point in our DFT code (48 atoms): 16 s on 4 vCPUs (AMD EPYC).", "r²SCAN+rVV10 rough relaxations of the search, up to eight in turn, in our DFT code, 20 runs (49 atoms): 239 to 6,855 s each on 4 vCPUs (AMD EPYC, AMD EPYC 9755, Intel Xeon).", "relaxations with a learned potential, and not DFT (49 atoms): 7 s on one shared H100.", "relaxations with the learned potential PET-MAD, and not DFT (49 atoms): 62 s on 16 vCPUs (Intel Xeon).", "r²SCAN+rVV10 single point in our DFT code, 6 runs (108 to 109 atoms): 37 to 317 s each on 16 vCPUs (AMD EPYC, AMD EPYC 9755).", "r²SCAN+rVV10 relaxation in our DFT code, 17 runs (109 atoms): 105 to 559 s each on 16 vCPUs (AMD EPYC, AMD EPYC 9755, Intel Xeon, Intel Xeon 6975P-C).", "HSE06 single point in our DFT code (108 atoms): 18 s on one H200.", "HSE06 relaxation in our DFT code, 10 runs (109 atoms): 22 to 46 s each on one H100.", "r²SCAN+rVV10 search for a lower electronic state in our DFT code, 5 runs (109 atoms): 275 to 890 s each on 16 vCPUs (AMD EPYC, AMD EPYC 9755, Intel Xeon).", "HSE06 search for a lower electronic state in our DFT code, 4 runs (109 atoms): 62 to 77 s each on one H100.", "HSE06 search for a lower electronic state in our DFT code (109 atoms): 37 s on one H200.", "screened hybrid single point in our DFT code (108 atoms): 23 s on one H200.", "screened hybrid single point with a search for a lower electronic state in our DFT code (109 atoms): 94 s on one H200.", "rev-vdW-DF2 single point in our DFT code (108 atoms): 30 s on 16 vCPUs (AMD EPYC).", "rev-vdW-DF2 relaxation with a search for a lower electronic state in our DFT code, 4 runs (109 atoms): 273 to 773 s each on 16 vCPUs (AMD EPYC, AMD EPYC 9755).", "r²SCAN+rVV10 spin–orbit single point in our DFT code (108 atoms): 14 s on one H200.", "r²SCAN+rVV10 spin–orbit single point with a search for a lower electronic state in our DFT code (109 atoms): 38 s on one H200.", "screened hybrid single point with a search for a lower electronic state in our DFT code, 3 runs (109 atoms): 144 to 169 s each on one H100.", "r²SCAN+rVV10 spin–orbit single point with a search for a lower electronic state in our DFT code, 3 runs (109 atoms): 50 to 73 s each on one H100."]}